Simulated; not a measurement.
{"formula": "Y4Sb3", "space_group": "I-43d", "property": "surface energy and work function", "of": {"face": "(1 0 0)", "terminations": ["Sb, with 2 Y at 0.48 Å beneath it as cut", "2 Y, with 2 Sb at 0.67 Å beneath it as cut"]}, "method": {"name": "r²SCAN+rVV10 on a slab", "program": "dft", "known_error": "In our r²SCAN tests on four faces of Fe and Ni, work functions were 0.25 to 1.0 eV too low, and Fe's mean surface energy matched measurement; other magnets' are untested."}, "notes": ["The slab was started in the crystal's magnetic order, and no other was tried at the face.", "The surface stress is rough: in our test on one face of a metal, it went from 0.8 to 1.9 N/m with the mesh and the thickness.", "The cut breaks 18.9 Y–Sb (3.08 to 3.29 Å) and 4.7 Y–Y (3.52 Å) bonds per nm², for the two new faces together.", "The slab's two sides differ, so its energy and stress are their means, and any pair of numbers is in the order of the terminations.", "The slab is bare and stoichiometric. A learned potential (PET-OMat) chose its cut and starting positions, from which r²SCAN+rVV10 relaxed it, with its middle held. A reconstruction may have been missed, and no other thickness was tried.", "The values leave out spin–orbit coupling."], "caution": "The crystal's structure or ground state is in some doubt; see the notes after the results.", "values": {"mean_surface_energy_J_per_m2": 1.08, "work_function_eV": [3.75, 3.14], "mean_tensile_surface_stress_averaged_over_directions_N_per_m": 0.6, "outer_atoms_move_out_from_slab_middle_A": [{"Sb": -0.06}, {"Y": -0.23}]}, "structure": {"cell": {"a": 9.19}, "sites": [["Y", "16c", 0.0724, 0.0724, 0.0724], ["Sb", "12a", 0.375, 0, 0.25]], "relaxed_in": "r²SCAN+rVV10", "starting_structure": "a calculated one from the Materials Project", "slab": {"atoms": 42, "thickness_A": 13.8, "surface_cell": {"a": 9.19, "b": 9.19, "gamma": 90.0}}}, "ground_state": {"method": "r²SCAN+rVV10", "program": "dft", "energy_above_hull_meV_per_atom": 34, "magnetic_order": "ferromagnetic"}, "notes_on_the_results": {"notes": ["Another cut of this face gives 1.06 J/m², as the mean of its two sides.", "Another cut of this face gives 1.15 J/m².", "The remaining notes are on the crystal's structure and ground state.", "DFT often gives a metal weak moments that the real one lacks, so this one's may not be real."]}, "run_times": {"this_property": ["The learned potential PET-OMat, first guess at the structure, which DFT may not use (14 atoms): 9 s on 4 vCPUs (Intel Xeon).", "The learned potential PET-OMat, screening and relaxations of candidate slabs, 3 runs (at most 96 atoms): from 50 s (1 face) to 2.4 min (8 faces) on 16 vCPUs (AMD EPYC), summing to 4.5 min.", "r²SCAN+rVV10 relaxation in a fixed cell, 6 runs (spin-polarised, cell with vacuum): from 3.2 min (42 atoms, 16 k-points, 5 steps) to 12 min (56 atoms, 15 k-points, 5 steps) on 16 vCPUs (AMD EPYC), summing to 42 min.", "r²SCAN+rVV10 relaxation in a fixed cell, 2 runs (84 atoms, spin-polarised, cell with vacuum): 5.2 min (8 k-points, 5 steps) and 8.1 min (9 k-points, 6 steps) on 32 vCPUs (AMD EPYC).", "r²SCAN+rVV10 single point, 14 runs (spin-polarised): from 2.0 min (14 atoms, 490 k-points) to 15 min (84 atoms, 18 k-points, cell with vacuum) on 16 vCPUs (AMD EPYC), summing to 99 min.", "Together these used 46 vCPU-hours.", "These runs were for 8 cuts of its faces together."]}}